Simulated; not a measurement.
{"material": "amorphous Si₆₁K₃₀Mg₉ oxide", "nominal_atomic_percent": {"K": 12.2, "Mg": 3.66, "O": 59.35, "Si": 24.8}, "how_its_cells_were_made": "The learned potential PET-MAD-S 1.6 cooled 6 melts of about 99 atoms (starting temperature 3300 to 4200 K) at 74 to 93 K/ps, with its pressure corrected to DFT's, to 45% of their starting temperature, and then to 300 K in a few ps. VASP, in r²SCAN+rVV10 without spin, then relaxed each glass's atoms and volume at 0 K. Springs kept the hot anions from pairing. So fast a quench leaves more disorder than a real glass has, and the composition may really crystallise or unmix.", "cell": "Number 2 of 6. One cell's values scatter about the glass's.", "atoms_in_the_cell": {"K": 12, "Mg": 3, "O": 59, "Si": 25}, "structure": {"method": "A learned potential's quench, last relaxed in r²SCAN+rVV10 by our DFT code.", "cubic_cell_side_angstrom": 11.79, "positions_angstrom": {"K": [[2.42, 10.43, 1.4], [8.42, 8.81, 5.07], [9.67, 5.49, 1.7], [7.45, 8.03, 1.97], [7.45, 0.03, 3.72], [4.95, 0.22, 10.23], [7.58, 2.72, 1.08], [8.5, 4.21, 8.84], [5.39, 7.43, 7.11], [3.9, 1.11, 4.71], [11.11, 11.0, 5.55], [8.56, 8.27, 10.22]], "Mg": [[2.6, 9.56, 5.05], [4.49, 7.7, 11.13], [8.4, 1.27, 6.33]], "O": [[8.25, 6.58, 4.08], [4.46, 5.65, 3.08], [9.59, 10.4, 3.3], [0.87, 7.78, 0.48], [0.71, 11.71, 8.27], [3.7, 10.48, 3.6], [3.04, 3.56, 0.87], [1.0, 5.17, 1.04], [2.21, 4.57, 5.83], [7.18, 4.82, 6.02], [11.33, 0.44, 2.34], [9.84, 1.6, 5.12], [3.96, 4.93, 7.75], [11.59, 9.81, 1.55], [1.77, 6.31, 7.86], [1.64, 8.54, 9.35], [1.47, 10.86, 10.64], [9.16, 10.88, 8.75], [6.19, 6.89, 11.44], [11.4, 7.46, 2.72], [4.84, 3.06, 2.64], [6.34, 9.64, 3.68], [3.08, 10.63, 8.6], [11.03, 0.45, 10.46], [3.87, 7.18, 9.37], [5.86, 3.26, 7.65], [1.83, 4.04, 3.28], [2.21, 7.07, 3.09], [7.45, 8.92, 7.82], [0.91, 8.67, 4.74], [6.86, 2.12, 5.52], [1.71, 3.66, 8.24], [2.87, 1.31, 7.72], [8.76, 1.77, 8.18], [10.39, 2.94, 2.86], [8.42, 0.87, 10.66], [11.77, 3.41, 5.05], [10.1, 1.96, 0.55], [0.41, 5.97, 4.58], [7.94, 4.84, 11.37], [2.16, 11.13, 6.08], [4.23, 8.44, 5.03], [6.92, 11.62, 8.59], [1.74, 6.11, 10.47], [3.66, 9.48, 10.97], [8.18, 11.11, 6.3], [9.55, 11.21, 0.72], [1.6, 1.66, 10.01], [5.47, 4.44, 0.51], [6.89, 4.45, 3.44], [5.85, 4.83, 9.72], [4.54, 8.23, 2.37], [0.75, 2.55, 1.39], [4.94, 3.89, 5.11], [9.92, 7.87, 0.58], [3.25, 6.64, 0.79], [9.28, 4.22, 4.7], [3.92, 2.95, 9.47], [5.11, 1.78, 0.37]], "Si": [[9.8, 0.62, 11.47], [4.61, 3.13, 0.98], [4.8, 9.27, 3.75], [2.38, 4.89, 7.39], [0.71, 0.28, 9.86], [2.52, 9.79, 9.92], [2.22, 11.58, 7.58], [1.69, 3.83, 1.67], [10.45, 10.84, 2.08], [0.78, 7.38, 3.85], [7.94, 5.13, 4.56], [11.29, 8.22, 1.27], [7.84, 10.44, 7.72], [1.09, 4.52, 4.66], [2.3, 7.05, 9.23], [6.42, 5.3, 11.25], [10.29, 2.98, 4.52], [2.5, 2.4, 8.88], [1.69, 6.42, 0.25], [11.12, 1.95, 1.83], [5.26, 4.32, 3.56], [6.23, 3.46, 6.07], [4.91, 4.02, 8.72], [3.66, 6.9, 2.42], [8.37, 0.51, 9.06]]}}, "density": {"method": "The volume that VASP's r²SCAN+rVV10 gave after the learned potential's quench.", "known_error": "It was 4% from the measured density (root mean square) in 45 oxide glasses and dense films.", "g_per_cm3": 2.22}, "thermal_conductivity": {"method": "Calculated by the harmonic theory of Allen and Feldman, in r²SCAN+rVV10 without spin, by our plane-wave PAW DFT code. That relaxed the cell's atoms again at its volume, to 0.003 eV/Å, and found its force constants by perturbation theory, at 500 eV and Γ. They were interpolated to 4×4×4 wavevectors, with the long-ranged forces of the Born charges. A mode's diffusivity sums its couplings to the others by the heat flux, and we gave that sum's delta function a Gaussian's standard deviation of 1.3 meV, which is four spacings of the lower half of the modes. The modes have Bose–Einstein statistics, and the structure is frozen at every temperature. Anharmonicity, the long free paths of sound waves, any electrons' heat and a film's interfaces are left out.", "known_error": "It usually reads low, and it failed its check on films. For about 55 bulk oxide glasses at room temperature, it gave a median 0.8 of the measured value, and 0.65 to 1.1 for eight in ten. About a quarter of those were measured as diffusivities, which we multiplied by our own heat capacities. For 19 oxide and nitride films the median was 0.8 too, but that range was 0.5 to 1.6, and it predicted the changes between one laboratory's films no better than assuming none. In–Zn and In–Ga–Zn oxides read 0.45 to 0.75, and no oxide of Hf or Zr could be checked. Other temperatures are nearly unchecked, and the cold values can be much lower still, as Si₃N₄'s was at 100 K.", "at_300_k_w_per_m_k": 0.6, "along_x_y_and_z_at_300_k_w_per_m_k": [0.526, 0.651, 0.622], "by_temperature_w_per_m_k": {"100 K": 0.343, "150 K": 0.442, "200 K": 0.512, "250 K": 0.562, "300 K": 0.6, "400 K": 0.652, "500 K": 0.685, "600 K": 0.707}}, "dielectric_response": {"method": "Perturbation theory in r²SCAN+rVV10 by our DFT code, on a shifted 2×2×2 mesh, with the ions' part from the harmonic modes at Γ. One soft mode can dominate that part in a cell.", "known_error": "These weren't themselves checked against measurements. In 356 oxide cells both constants were a median 2% above those of a method in VASP, whose static constant erred by about 25% against measured oxides. That one was 1.6 to 1.8 times too high for five of nine films with much La or Zr, and only 0.4 to 0.6 of the four highest measured constants, those of Nb₂O₅, SrTa₂O₆, LaLuO₃ and a bismuth borate.", "electronic_dielectric_constant": 2.15, "static_dielectric_constant": 5.45, "mean_born_charges_e": {"K": 1.16, "Mg": 1.8, "O": -1.58, "Si": 2.97}}, "run_times": ["r²SCAN+rVV10 relaxation, perturbation theory with a field and Allen–Feldman sums in our DFT code (99 atoms): 506 s on 16 vCPUs (AMD EPYC)."]}